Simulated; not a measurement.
{"formula": "NiGa2O4", "space_group": "Imma", "property": "surface energy and band edges", "of": {"face": "(1 1 0)", "termination": "half a plane of Ni, with 2 O at 0.94 Å beneath it as cut"}, "method": {"name": "r²SCAN+U (U = 2.4 eV on Ni) on a slab", "program": "dft"}, "notes": ["The cut leaves half of one plane on each side, and a face that ends in a whole plane can have very different values.", "The cut breaks 11.6 Ga–O (1.98 to 2.01 Å) and 5.8 Ni–O (1.97 to 1.98 Å) bonds per nm², for the two new faces together.", "In the slab, the orbitals that have a U started from the crystal's own filling. The free atoms were slightly shaken. The outer ions' other fillings weren't searched, and one may lie lower.", "The slab is bare and stoichiometric. A learned potential (PET-OMat) chose its cut and starting positions, from which r²SCAN+U relaxed it.", "The remaining notes are on the crystal's structure and ground state.", "In our tests on oxides of divalent Mn or Ni, the gap in r²SCAN with a U was mostly too narrow, by up to 1.8 eV.", "r²SCAN+U can choose the wrong magnetic order, or give one to a crystal that really has none.", "With a U, an order of the d orbitals can distort a crystal far more than it really does."], "caution": "Some of these results are doubtful; see the notes after them.", "structure": {"cell": {"a": 5.865, "b": 6.04, "c": 8.178}, "sites": [["Ni", "4e", 0, 0.25, 0.6334], ["Ga", "4a", 0, 0, 0], ["Ga", "4c", 0.25, 0.25, 0.25], ["O", "8h", 0, 0.0306, 0.2413], ["O", "8i", 0.2259, 0.25, 0.0069]], "relaxed_in": "r²SCAN+U (U = 2.4 eV on Ni)", "starting_structure": "a calculated one from the Materials Project", "slab": {"atoms": 84, "thickness_A": 12.6, "surface_cell": {"a": 8.18, "b": 8.42, "gamma": 90.0}}}, "values": {"surface_energy_J_per_m2": null, "ionisation_energy_eV": null, "electron_affinity_eV": null}, "ground_state": {"method": "r²SCAN+U", "program": "dft", "energy_above_hull_meV_per_atom": 97, "magnetic_order": "antiferromagnetic"}, "notes_on_the_results": {"notes": ["The slab, or the cell that it's set against, may not have kept the crystal's state of spins and orbitals. So its figures are unreliable, and none is given as a value.", "The remaining notes are on the crystal's structure and ground state.", "The crystal's relaxation began in space group I4_1/amd with 14 atoms in the primitive cell, and didn't keep that symmetry.", "The crystal lies 97 meV per atom above another structure of this formula, one from OQMD in space group P4_122."], "on_the_method": {"known_error": "None applies, since it gives no value."}}, "run_times": {"this_property": ["The learned potential PET-OMat, first guess at the structure, which DFT may not use (28 atoms): 14 s on 4 vCPUs (AMD EPYC).", "The learned potential PET-OMat, screening and relaxations of candidate slabs, 4 runs: from 2.3 min (at most 96 atoms, 1 face) to 15 min (at most 200 atoms, 6 faces) on 16 vCPUs (AMD EPYC), summing to 28 min.", "r²SCAN+U relaxation in a fixed cell, 7 runs (spin-polarised): from 73 s (28 atoms, 54 k-points, 6 steps) to 22 min (84 atoms, 6 k-points, cell with vacuum, 21 steps) on 16 vCPUs, summing to 70 min.", "r²SCAN+U single point, 6 runs (spin-polarised): from 10 s (28 atoms, 54 k-points) to 4.6 min (84 atoms, 15 k-points, cell with vacuum) on 16 vCPUs, summing to 12 min.", "r²SCAN+U single point, 2 runs (28 atoms, spin-polarised): 28 s (40 k-points) and 34 s (48 k-points) on 4 vCPUs (AMD EPYC).", "r²SCAN+U single point with band energies (28 atoms, 24 k-points, bands at 1 k-point, spin-polarised): 20 s on 4 vCPUs (AMD EPYC).", "HSE06 single point (28 atoms, 24 k-points, spin-polarised): 84 s on 16 vCPUs (Intel Xeon).", "Together these used 30 vCPU-hours.", "These runs were for 4 cuts of its faces together."]}}